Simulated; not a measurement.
{"formula": "ZnRh2Se4", "space_group": "Fd-3m", "property": "spin–orbit splittings at the band edges", "method": {"name": "r²SCAN with spin–orbit coupling", "program": "dft", "known_error": "In our tests on 11 semiconductors with no atom heavier than tellurium, r²SCAN's split-off energies were typically 5% under the measured ones (in Carrier and Wei, arXiv:cond-mat/0403409), while its gaps are usually too narrow, and its spin splittings have had only one test against measurement (Sakano et al., arXiv:1205.3005)."}, "notes": ["The bands, and so the gap, were made self-consistent with spin–orbit coupling, with no atom moved.", "The crystal has an inversion, which with time reversal keeps every level twofold, so no band's spins are split.", "Coordinates of k are in the reciprocal axes of the conventional cell."], "structure": {"origin_choice": 2, "cell": {"a": 10.454}, "sites": [["Zn", "8a", 0.125, 0.125, 0.125], ["Rh", "16d", 0.5, 0.5, 0.5], ["Se", "32e", 0.2623, 0.2623, 0.2623]], "relaxed_in": "r²SCAN", "starting_structure": "a calculated one, made by putting other elements into a structure from the Materials Project or the Crystallography Open Database and relaxing it with the learned potential PET-OMat"}, "values": {"r²SCAN_gap_without_the_coupling_eV": 0.66, "r²SCAN_gap_with_the_coupling_eV": 0.6, "valence_top_at": "near k = (0.62, 0, 0)", "conduction_bottom_at": "near k = (0.87, 0, 0)", "valence_spin_splitting_meV": 0, "valence_spin_splitting_coefficient_α_eV_Å": 0, "conduction_spin_splitting_meV": 0, "conduction_spin_splitting_coefficient_α_eV_Å": 0}, "ground_state": {"method": "r²SCAN", "program": "dft", "energy_above_hull_meV_per_atom": 5, "magnetic_order": "none"}, "notes_on_the_results": {"notes": ["Without the coupling, neither edge is a threefold level that lies clear of the other bands, so no split-off energy is given.", "The remaining notes are on the crystal's structure and ground state.", "At its size, the gap in r²SCAN is typically 20 to 40% too narrow, by our tests, and can be under half the real one."]}, "run_times": {"this_property": ["r²SCAN+SOC single point with band energies (14 atoms, 4×4×4 k-mesh, with a search for the band edges over many further k-points): 16 s on 16 vCPUs (AMD EPYC)."]}}